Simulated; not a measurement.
{"formula": "ScCu2Al", "space_group": "Fm-3m", "property": "plasma frequency and Fermi velocity", "method": {"name": "r²SCAN", "program": "The DFT code and BoltzTraP2 26.3.1", "known_error": "In our tests on 28 metals, its plasma frequencies missed the measured ones by 13% in the median and were mostly too high, most of all in the magnets Fe and FeSn, at 1.7 and 2.6 times the measured."}, "notes": ["BoltzTraP2 interpolated the bands from 120 irreducible k-points. The sums over the Fermi surface are at 300 K, without spin–orbit coupling. The plasma frequency is Drude's, unscreened. All electrons are taken to have one mean free path λ, which isn't calculated. Correlations that make electrons heavier are left out."], "values": {"plasma_frequency_eV": 5.24, "rms_fermi_velocity_1e5_m_per_s": 6.58, "resistivity_times_mean_free_path_1e-16_ohm_m2": 12.3}, "structure": {"cell": {"a": 6.159}, "sites": [["Sc", "4a", 0, 0, 0], ["Cu", "8c", 0.25, 0.25, 0.25], ["Al", "4b", 0.5, 0.5, 0.5]], "relaxed_in": "r²SCAN", "starting_structure": "a calculated one from the Materials Project"}, "ground_state": {"method": "r²SCAN", "program": "dft", "energy_above_hull_meV_per_atom": 0, "magnetic_order": "none"}, "run_times": {"this_property": ["r²SCAN single point with band energies, 3 runs (4 atoms, 9×9×9 k-mesh): from 3 s (bands at 56 k-points) to 10 s (bands at 320 k-points) on 4 vCPUs, summing to 17 s.", "BoltzTraP2, band interpolation and Boltzmann transport, 2 runs (4 atoms, 4 bands): 12 s (56 irreducible k-points) and 12 s (120 irreducible k-points) on 4 vCPUs (Intel Xeon).", "Together these used 2.7 vCPU-minutes."]}}